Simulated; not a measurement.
{"formula": "ScAl3C3", "space_group": "P6_3/mmc", "property": "point defect", "of": {"defect": "C vacancy", "site": ["C", "4f", "1/3", "2/3", 0.0869]}, "method": {"name": "r²SCAN supercell at one k-point, searched from several starting structures in PBEsol, corrected for its size, and set against HSE06's band edges", "program": "VASP 6.6.1, with our DFT code for the band edges and the permittivity, and pydefect 0.10.1 for the correction", "known_error": "Seven anion vacancies' levels were 0.6 eV from measured ones on average; formation energies were 0.5 eV off for Schottky and Frenkel pairs, nearly all in halides, and a like calculation of neutral oxygen vacancies was 0.8 eV off."}, "notes": ["The remaining notes are on the crystal's structure and ground state.", "In an intermetallic compound, boride, carbide or silicide of a transition metal, the gap in r²SCAN can be too wide as well as too narrow."], "caution": "Some of these results are doubtful; see the notes after them.", "structure": {"cell": {"a": 3.346, "c": 16.722}, "sites": [["Sc", "2a", 0, 0, 0], ["Al", "2c", "1/3", "2/3", 0.25], ["Al", "4f", "1/3", "2/3", 0.6295], ["C", "2d", "1/3", "2/3", 0.75], ["C", "4f", "1/3", "2/3", 0.0869]], "relaxed_in": "r²SCAN", "starting_structure": "a measured one from the Crystallography Open Database"}, "values": {"host_band_gap_eV": 0.74, "stable_charges": [2, 1, 0], "further_charges_may_be_stable": true, "transition_levels": [{"charges": "+2/+1", "above_valence_band_eV": 0.74, "below_conduction_band_eV": 0.01, "kind": "shallow donor"}, {"charges": "+1/0", "above_valence_band_eV": 0.74, "below_conduction_band_eV": 0.0, "kind": "shallow donor"}], "formation_energy_with_fermi_level_at_valence_band_top_eV": {"+2": 0.0, "+1": 0.74, "0": 1.48}, "formation_energy_with_fermi_level_in_mid_gap_eV": 0.75, "growth_for_these_energies": {"favours_the_defect": "most", "chemical_potentials_from_elements_at_0_K_eV": {"C": -0.51}, "in_equilibrium_with": ["solid ScAl₃ from the Materials Project"]}, "opposite_growth": {"chemical_potentials_from_elements_at_0_K_eV": {"C": 0.0}, "in_equilibrium_with": ["elemental C"], "adds_to_formation_energy_eV": 0.5}}, "ground_state": {"method": "r²SCAN", "program": "our DFT code", "energy_above_hull_meV_per_atom": 0, "magnetic_order": "none"}, "notes_on_the_results": {"notes": ["Charges from +4 to +2 were calculated, in a supercell of 126 atoms whose images lie 10.0 Å apart. There, at one mean-value k-point, away from Γ, VASP relaxed six defect structures with PBEsol, and then, with r²SCAN, the best at each charge that the defect held. A relaxation stops, often at its first step in the second functional, once it is predicted to gain under 4 meV more in the first or 8 meV in the second, and that gain is counted. One that runs out of steps may have up to 50 meV left. The size correction (after Kumagai and Oba) uses a static permittivity of 22 to over 200 by axis. Of two sites it is on the one that is lowest at a charge of +4, by 0.86 eV in PBEsol. Its other charges were started only there, and on another site its levels may differ.", "Aligned by the mean electrostatic potential, HSE06's valence-band top lies 0.35 eV below r²SCAN's, and its conduction-band bottom 0.10 eV above r²SCAN's, whose gap is 0.29 eV with the supercell's settings. Unless it is said below, a deep level stays put while those edges move, so its depth changes by that edge's shift.", "The level (+2/+1) is shallow: no supercell had that charge, and a hydrogen-like model with a calculated band mass of 0.39 free-electron masses binds it by under 0.01 eV. The level (+1/0) is shallow: no supercell had that charge, and a hydrogen-like model with a calculated band mass of 0.39 free-electron masses binds it by under 0.01 eV.", "At a charge of +2, its 3 nearest Al (at first 2.06 Å away) move about 0.1 Å outwards, and its 3 nearest Sc (at first 2.42 Å away) move about 0.15 Å outwards.", "No run was made at a charge of +1 and 0, so a deeper state there isn't ruled out. No run was made at a negative charge, since the search stops where PBEsol shows no level of the defect's own for more electrons, so such a state isn't ruled out."]}, "run_times": {"this_property": ["Our DFT code, r²SCAN single point (14 atoms, 98 k-points): 6 s on 4 vCPUs (AMD EPYC).", "Our DFT code, HSE06 single point (14 atoms, 128 k-points): 22 s on 16 vCPUs (AMD EPYC).", "Our DFT code, r²SCAN single point with band energies (14 atoms, 162 k-points, bands at 4 k-points): 6 s on 4 vCPUs (AMD EPYC).", "Our DFT code, r²SCAN DFPT Γ-point phonons, permittivity and Born charges with their ground state (14 atoms, 128 k-points, 363-point k-mesh for the density and further k-points of its own for the field's response): 25 s on 16 vCPUs (AMD EPYC).", "Our DFT code, r²SCAN DFPT Γ-point phonons with their ground state (14 atoms, 507 k-points): 32 s on 16 vCPUs (AMD EPYC).", "pydefect, finite-size charge corrections, 7 runs: 3 to 5 s each on 4 vCPUs (AMD EPYC), summing to 26 s.", "Its runs, timed or not, include those on the perfect crystal, and any on an element, but not those behind its hull of competing phases."]}}